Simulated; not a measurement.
{"formula": "GeSiS4", "space_group": "I-4", "property": "point defect", "of": {"defect": "Si vacancy"}, "method": {"name": "r²SCAN supercell at one k-point, searched from several starting structures in PBEsol, corrected for its size, and set against HSE06's band edges", "program": "VASP 6.6.1, with our DFT code for the band edges and the permittivity, and pydefect 0.10.1 for the correction", "known_error": "This sort of defect wasn't checked systematically, but donors' levels deeper than 0.1 eV were 0.4 eV from measured ones on average, and anion vacancies' 0.6 eV; formation energies were 0.5 eV off for Schottky and Frenkel pairs, nearly all in halides, and a like calculation of neutral oxygen vacancies was 0.8 eV off."}, "notes": ["Charges from +4 to −4 were calculated, in a supercell of 48 atoms whose images lie 11.2 Å apart. There, at one mean-value k-point, away from Γ, VASP relaxed 53 defect structures with PBEsol, and then, with r²SCAN, the best at each charge that the defect held. A relaxation stops, often at its first step in the second functional, once it is predicted to gain under 4 meV more in the first or 8 meV in the second, and that gain is counted. One that runs out of steps may have up to 50 meV left. The size correction (after Kumagai and Oba) uses a static permittivity of 7.2 to 8.6 by axis.", "At a charge of −2 or above, the vacancy's holes can bond the anions around it in many ways. So further starting structures brought those anions together, or moved one towards the empty site. The most promising new structures, if any, were also relaxed in r²SCAN, and count where it finds them clearly lower. A still lower one isn't ruled out.", "The remaining notes are on the crystal's structure and ground state.", "The gap in r²SCAN is typically 20 to 30% too narrow, by our tests."], "caution": "Some of these results are doubtful; see the notes after them.", "values": {"host_band_gap_eV": 3.58, "stable_charges": [2, 0, -2], "further_charges_may_be_stable": true, "transition_levels": [{"charges": "+2/0", "above_valence_band_eV": 0.94, "below_conduction_band_eV": 2.64}, {"charges": "0/-2", "above_valence_band_eV": 2.61, "below_conduction_band_eV": 0.97}], "formation_energy_with_fermi_level_at_valence_band_top_eV": {"+4": null, "+3": null, "+2": 0.0, "+1": 1.2, "0": 1.87, "-1": 4.58, "-2": 7.09, "-3": 11.02, "-4": 15.16}, "formation_energy_with_fermi_level_in_mid_gap_eV": 1.87, "growth_for_these_energies": {"favours_the_defect": "most", "chemical_potentials_from_elements_at_0_K_eV": {"Si": -2.28}, "in_equilibrium_with": ["the phases into which the crystal would decompose, in its place", "elemental S", "solid SiS₂ from the Materials Project"]}, "opposite_growth": {"chemical_potentials_from_elements_at_0_K_eV": {"Si": -1.07}, "in_equilibrium_with": ["the phases into which the crystal would decompose, in its place", "elemental Ge", "solid GeS₂ from the Materials Project", "solid SiS₂ from the Materials Project"], "adds_to_formation_energy_eV": 1.21}, "capture_of_a_carrier": {"charge_before": 2, "captures": "electron", "zero_phonon_line_eV": 2.37, "relaxation_energy_eV": 0.65, "mean_phonon_energy_meV": null, "huang_rhys_factor": null, "classical_barrier_to_nonradiative_capture_eV": null, "emission_peak_if_radiative_eV": 1.72, "emission_width_at_300_K_eV": 0.45}}, "structure": {"cell": {"a": 5.616, "c": 8.853}, "sites": [["Ge", "2a", 0, 0, 0], ["Si", "2c", 0, 0.5, 0.25], ["S", "8g", 0.223, 0.2591, 0.1288]], "relaxed_in": "r²SCAN", "starting_structure": "a calculated one from the Alexandria database"}, "ground_state": {"method": "r²SCAN", "program": "our DFT code", "energy_above_hull_meV_per_atom": 9, "magnetic_order": "none"}, "notes_on_the_results": {"notes": ["Aligned by the mean electrostatic potential, HSE06's valence-band top lies 0.46 eV below r²SCAN's, and its conduction-band bottom 0.30 eV above r²SCAN's, whose gap is 2.82 eV with the supercell's settings. Unless it is said below, a deep level stays put while those edges move, so its depth changes by that edge's shift.", "The level (+2/0) takes more than one electron at once (negative U), and there the charge +1 lies 0.27 eV higher. The level (0/−2) takes more than one electron at once, but there the charge −1 lies 0.10 eV higher, so near that a negative U isn't shown.", "At a charge of −2, one S atom nearby moves 1.7 Å, into the empty site, and then has 2 S at 2.04 to 2.07 Å. At a charge of 0, its 4 nearest S (at first 2.13 Å away) move about 0.35 Å inwards, and 4 atoms have between them formed 2 S–S bonds of 2.07 Å. At a charge of +2, one S atom nearby moves 2.1 Å, into the empty site, and then has 3 S at 2.06 to 2.11 Å.", "At a charge of +4 it or the atoms near it can rearrange, but the best such structure that was found didn't come out stable: one S atom nearby moves 2.4 Å, into the empty site, and then has 2 S at 2.01 to 2.04 Å, while 2 other S atoms move 1.4 to 1.5 Å, and 5 atoms have between them formed 4 S–S bonds of 2.01 to 2.14 Å.", "These energies put the crystal 9 meV per atom above its competing phases of other formulas, which is within the functional's error, so it is taken as level with them, which narrows the chemical potentials' range or fixes them.", "At a charge of +2 the defect can capture an electron from the conduction-band bottom, which frees 2.37 eV. The atoms then rearrange, by 17.8 amu^½ Å in mass-weighted distance, and give 0.65 eV to phonons, so the emission peaks at 1.72 eV. Of that relaxation, 0.10 eV is the correction for the cell's size, mostly for the ions' polarisation beyond it. The motion and its forces are only those within the cell. An atom moves by 1.5 Å or more, so that distance is too long if a like site lies nearer. By the forces that set off that motion, the phonons' mean energy is 28 meV, and so the Huang–Rhys factor is 23. That makes the band 0.32 eV wide at half its height in the cold, and 0.45 eV at 300 K. The two states' parabolas cross 1.1 eV up, which is the classical barrier to capture without light. Any error in HSE06's gap passes into these energies. This capture is at the level (+2/+1), 1.21 eV above the valence-band top and 2.37 eV below the conduction-band bottom. That isn't among the levels above, since the state at a charge of +1 misses being stable by 0.27 eV where it comes nearest. In that state, with one unpaired electron and 61% of the atoms' spin on two S, one S atom nearby moves 1.0 Å, and then has 1 S at 2.01 Å and 1 Ge at 2.40 Å, while 3 other S atoms move 0.8 to 1.0 Å, and 4 atoms have between them formed 2 S–S bonds of 2.01 to 2.05 Å. One pair of parabolas doesn't describe so long a move, so the phonons' energy, the Huang–Rhys factor and the barrier can't be trusted. The electron is taken from its band's edge, though by this method it first traps itself in this crystal, by perhaps 0.25 eV, which would lower the zero-phonon line by as much. In our tests in GaN, this method's emission peaks were 0.15 to 0.9 eV too low.", "Where this defect's charge is +4, +3, −2, −3 or −4, an atom has left its site, or a carrier lies some way off, so the defect has no clear centre. The size correction's point charge is then put at whichever of several places, among the defect's parts, makes the correction largest. One point charge describes so extended a defect only roughly, so those energies and their levels are less sure.", "With the Fermi level at the conduction-band bottom, Ge on Si's site and a distant vacancy of Ge together cost 0.7 eV less, so there this vacancy may turn into such a pair.", "With the Fermi level less than 0.03 eV below the conduction-band bottom its energy is below zero, so it would form until it had pushed the Fermi level back.", "The size correction reaches 4.2 eV, so the energy at a charge of +4, −3 and −4 is less sure. At a charge of +2 it has in effect become S on Si's site beside a vacancy of S. No barrier to that change was calculated, so a plain vacancy may persist, with other levels. Only the nearest neighbours are listed, so longer bonds may be left out. HSE06 often makes so wide a gap too narrow, by a few tenths of an eV or, in the widest, by over 2 eV, so levels may lie further from one edge or both than is given, and one just inside the true gap may be missed. The edges' error also passes into the formation energies of charged states, and of those with a shallow or localised carrier.", "At one or more charges, the potentials at the distant atoms, on which the correction for the supercell's size is aligned, disagree among themselves. So that correction is unusually uncertain there, and the values that it's likeliest to spoil aren't given."]}, "run_times": {"this_property": ["Our DFT code, r²SCAN single point (6 atoms, 4×4×4 k-mesh): 13 s on 4 vCPUs (AMD EPYC 7571).", "Our DFT code, HSE06 single point with band energies (6 atoms, 4×4×4 k-mesh, bands at 2 k-points): 17 s on 16 vCPUs (AMD EPYC).", "Our DFT code, r²SCAN single point with band energies (6 atoms, 5×5×5 k-mesh, bands at 4 k-points): 7 s on 4 vCPUs (AMD EPYC).", "Our DFT code, r²SCAN DFPT Γ-point phonons, permittivity and Born charges with their ground state (6 atoms, 4×4×4 k-mesh, further k-points of its own for the field's response): 29 s on 4 vCPUs (Intel Xeon Platinum 8488C).", "pydefect, finite-size charge corrections, 57 runs: 1 to 3 s each on 4 vCPUs, summing to 1.9 min.", "Its runs, timed or not, include those on the perfect crystal, and any on an element, but not those behind its hull of competing phases."]}}